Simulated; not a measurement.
{"formula": "LiCrO2", "space_group": "Fd-3m", "property": "band gap", "method": {"name": "HSE06, without phonons or spin–orbit coupling", "program": "dft", "known_error": "In our tests on 44 magnetic insulators of 3d metals, HSE06 missed the measured gap, mostly an edge of absorption, by 0.7 eV on average, and was usually too wide."}, "notes": ["Whether the gap is direct is judged in the zone of the magnetic cell, which is twice as large as the crystal's primitive cell and folds its bands.", "Excitations within a partly filled d shell can absorb light far below this gap.", "The remaining notes are on the crystal's structure and ground state.", "r²SCAN+U can choose the wrong magnetic order, or give one to a crystal that really has none."], "caution": "The crystal's structure or ground state is in some doubt; see the notes after the results.", "structure": {"origin_choice": 2, "cell": {"a": 8.229}, "sites": [["Li", "16c", 0, 0, 0], ["Cr", "16d", 0.5, 0.5, 0.5], ["O", "32e", 0.2574, 0.2574, 0.2574]], "relaxed_in": "r²SCAN+U (U = 1 eV on Cr)", "starting_structure": "a calculated one from the Open Quantum Materials Database"}, "values": {"band_gap_eV": 4.96, "gap_type": "direct", "least_direct_gap_eV": 4.96, "sizes_of_the_largest_moments_within_atomic_spheres_μB": {"Cr": 2.44}}, "measured": ["Measured on LiCrO2 (R-3m): ordered moment 2.68 μB (for Cr, neutron diffraction).", "Measured on LiCrO2 (R-3m): ordered moment 2.68 μB (for Cr, give or take 0.13)."], "ground_state": {"method": "r²SCAN+U", "program": "dft", "energy_above_hull_meV_per_atom": 0, "band_gap_eV": 3.43, "magnetic_order": "antiferromagnetic"}, "notes_on_the_results": {"notes": ["The remaining notes are on the crystal's structure and ground state.", "In its magnetic order, a distortion strains the crystal by up to 0.3% and shifts atoms by up to 0.01 Å, which is averaged out in the structure that is given."]}, "run_times": {"this_property": ["HSE06 single point with band energies (32 atoms, 32 k-points, bands at 2 k-points, spin-polarised): 81 s on 16 vCPUs (Intel Xeon)."]}}